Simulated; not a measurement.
{"formula": "CaScIn4O8", "space_group": "R3m", "property": "orbital make-up of the electronic states", "method": {"name": "r²SCAN, with Löwdin's projections of the states", "program": "our DFT code", "known_error": "In our tests on 61 crystals, our DFT code and VASP agreed within 0.05 eV on a centre and 1 point on a share nine times in ten, but another choice of orbitals often changes a share by 10 to 60% of itself, and typically moves a centre by 0.1 eV, or by 0.3 for an early metal's d and 0.7 for a metal's p."}, "notes": ["Our DFT code projects the states on free atoms' orbitals, made orthogonal by Löwdin's method, and our own script averages over energy, so counts and shares are approximate.", "A shell's centre is the mean energy of the middle 80% of its filled states, over all its element's atoms, and its marks are the means around their 10% and 90% points. Its count includes its share of the bonds, so a formally empty shell has one too.", "What a shell has below the lowest energy that is counted, as in the 2s bands of N, O and F, is left out, so its count can be short.", "Energies are from the Fermi level, and states are counted down to −12 eV, or −17 for In 5s. A shell may have gaps between its marks, so its centre is a mean and needn't be a level. Weight in a distant band can pull a mark far out, and the centre too.", "Densities of states are of both spins, and are converged to about 5%, except beside narrow peaks and in dips. Those at the Fermi level are averaged over about 0.1 eV, so beside a steep edge they take in its tail.", "The rest of the states lies in shells that aren't named, such as most elements' outer s, or in no orbital, as between the atoms. Most metals' empty p shells aren't projected on, so their neighbours' counts and shares take in part of that weight.", "The empty d shell of Ca is projected on for the shares, and not for the counts.", "The d shells of Ca and Sc are wide enough to take in part of the neighbours' states, so their weight in the filled states and at the Fermi level can be too high.", "These states are calculated without spin–orbit coupling, which would split In 5p."], "values": {"filled_shells": {"Sc 3d": {"electrons_per_atom": 1.1, "centre_eV": -5.82, "lower_mark_eV": -7.8, "upper_mark_eV": -4.5}, "In 5s": {"electrons_per_atom": 0.7, "centre_eV": -7.22, "lower_mark_eV": -8.4, "upper_mark_eV": -1.5}, "In 5p": {"electrons_per_atom": 0.7, "centre_eV": -6.04, "lower_mark_eV": -7.3, "upper_mark_eV": -4.3}, "O 2p": {"electrons_per_atom": 5.0, "centre_eV": -5.26, "lower_mark_eV": -7.5, "upper_mark_eV": -4.0}}, "states_at_the_fermi_level_per_eV_per_atom": 0.13, "mean_states_per_eV_per_atom_in_ranges_from_the_fermi_level": {"−1.5 to 0 eV": 0.046, "−0.3 to 0 eV": 0.098, "0 to 0.3 eV": 0.15, "0 to 1.5 eV": 0.13}, "shares_at_the_fermi_level_percent": {"In 5s": 38, "O 2p": 29, "In 5p": 13, "Sc 3d": 3, "Ca 3d": 2, "the rest": 16}, "states_at_the_fermi_level_per_eV_per_atom_of_its_element": {"Ca 3d": 0.028, "Sc 3d": 0.052, "In 5s": 0.17, "In 5p": 0.056, "O 2p": 0.064}}, "structure": {"cell": {"a": 6.549, "c": 15.896}, "sites": [["Ca", "3a", 0, 0, 0], ["Sc", "3a", 0, 0, 0.3722], ["In", "3a", 0, 0, 0.7507], ["In", "9b", 0.1656, 0.8344, 0.2089], ["O", "3a", 0, 0, 0.1404], ["O", "3a", 0, 0, 0.6135], ["O", "9b", 0.1501, 0.8499, 0.4608], ["O", "9b", 0.188, 0.812, 0.9573]], "relaxed_in": "r²SCAN", "starting_structure": "a calculated one from the Alexandria database"}, "ground_state": {"method": "r²SCAN", "program": "our DFT code", "energy_above_hull_meV_per_atom": 91, "magnetic_order": "none"}, "notes_on_the_results": {"notes": ["Within 1.5 eV of the Fermi level the density of states, per eV and atom and averaged over about 0.1 eV, is highest (0.38) at +1.30 eV. Unaveraged, it is under 0.002, as in a gap or a very light band, from about +0.47 to +1.07 eV.", "The remaining notes are on the crystal's structure and ground state.", "The ground state's Fermi level lies about 2.0 eV above a gap of about 1.7 eV, with 1 electron between them for every 14 atoms, and about 0.4 eV below a gap of about 0.6 eV, with 1 hole between them for every 14 atoms."]}, "run_times": {"this_property": ["Our DFT code, r²SCAN single point with density of states, 2 runs (14 atoms, 7×7×7 k-mesh, 12×12×12 k-mesh for the density of states): 35 to 38 s each on 16 vCPUs (AMD EPYC).", "Of these, the runs added for the analysis of the shells (methods run: r²SCAN) used 9.3 vCPU-minutes.", "Of these, the runs added for the analysis of the Fermi level (methods run: r²SCAN) used 10 vCPU-minutes.", "A calculation may also rest on runs that weren't added for it."]}}